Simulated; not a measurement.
{"series": "abstraction by a radical, as the reaction changes (crystal: diamond; face: (110); cover of the other sites: H; other atom's group: H; at a surface C atom)", "what_changes": "the reaction", "about": "These values are gathered from the members' own records, and the series may have further members that aren't given here. A pair of members is compared in the methods that have both. The methods disagree on it if two put it in opposite orders, each by more than any stated margin, and it's otherwise too close to tell if one is within that margin. Signs are counted likewise. A percentage is null where the mean size is within the margin. Agreement between methods doesn't show that they're right.", "quantities": [{"quantity": "the barrier from the lowest earlier minimum on the surface to the saddle, in eV", "methods_and_checks": ["Plane-wave PAW DFT on slabs in the DFT code, with no zero-point terms. A learned potential proposed the structures, r²SCAN+rVV10 converged them, and any other method is a single point on those. This sort of step missed our check against measurements. Against 3 measured activation energies for an H atom to take hydrogen from silicon or diamond, with zero-point terms added and the lowest of our mechanisms for each, r²SCAN+rVV10 was off by 0.15 eV on average (131% of their mean size), and too low in each. Most of that error is diamond's, as silicon has almost no barrier. RPBE has no dispersion term, so can put a state that dispersion binds, as it does a large adsorbed molecule, far too high. The methods' agreement is therefore also counted without it. A value “on a cluster” is a hybrid's on the slab, corrected to the named method on a cluster that is cut from it, and so isn't independent of that hybrid's."], "members": [{"member": "H(g) + CH₃* → CH₂* + H₂(g)", "r²SCAN+rVV10": 0.13, "CCSD(T) on a cluster": 0.29, "HSE06-D3(BJ)": 0.17, "rev-vdW-DF2": 0.09, "RPBE": 0.06}, {"member": "H(g) + CH₃* → CH₄(g)", "note": "Its radical was aimed by rule.", "r²SCAN+rVV10": 0.77, "CCSD(T) on a cluster": 1.1, "HSE06-D3(BJ)": 0.99, "rev-vdW-DF2": 0.71, "RPBE": 0.75, "ωB97M-V": 1.13}, {"member": "H(g) + Cl* → HCl(g)", "note": "A path with no barrier was found."}, {"member": "H(g) + F* → HF(g)", "note": "Its radical was aimed by rule.", "r²SCAN+rVV10": 0.65, "CCSD(T) on a cluster": 1.07, "HSE06-D3(BJ)": 0.89, "rev-vdW-DF2": 0.5, "RPBE": 0.52, "ωB97M-V": 1.0}, {"member": "H(g) + NH₂* → NH* + H₂(g)", "r²SCAN+rVV10": 0.1, "CCSD(T) on a cluster": 0.32, "HSE06-D3(BJ)": 0.18, "rev-vdW-DF2": 0.05, "RPBE": 0.03}, {"member": "H(g) + SiH₂Cl* → SiH₂* + HCl(g)", "r²SCAN+rVV10": 0.36, "CCSD(T) on a cluster": 0.64, "HSE06-D3(BJ)": 0.45, "rev-vdW-DF2": 0.24, "RPBE": 0.2, "ωB97M-V": 0.62}, {"member": "H(g) + SiH₃* → SiH₂* + H₂(g)", "note": "A path with no barrier was found."}]}, {"quantity": "the largest rise on the whole way from the reactants to the products, any desorption included, in eV", "methods_and_checks": ["Plane-wave PAW DFT on slabs in the DFT code, with no zero-point terms. A learned potential proposed the structures, r²SCAN+rVV10 converged them, and any other method is a single point on those. This sort of step missed our check against measurements. Against 3 measured activation energies for an H atom to take hydrogen from silicon or diamond, with zero-point terms added and the lowest of our mechanisms for each, r²SCAN+rVV10 was off by 0.15 eV on average (131% of their mean size), and too low in each. Most of that error is diamond's, as silicon has almost no barrier. RPBE has no dispersion term, so can put a state that dispersion binds, as it does a large adsorbed molecule, far too high. The methods' agreement is therefore also counted without it. A value “on a cluster” is a hybrid's on the slab, corrected to the named method on a cluster that is cut from it, and so isn't independent of that hybrid's."], "members": [{"member": "H(g) + CH₃* → CH₂* + H₂(g)", "r²SCAN+rVV10": 0.13, "CCSD(T) on a cluster": 0.31, "HSE06-D3(BJ)": 0.17, "rev-vdW-DF2": 0.09, "RPBE": 0.1, "ωB97M-V": 0.29}, {"member": "H(g) + CH₃* → CH₄(g)", "note": "Its radical was aimed by rule.", "r²SCAN+rVV10": 0.77, "CCSD(T) on a cluster": 1.1, "HSE06-D3(BJ)": 0.99, "rev-vdW-DF2": 0.71, "RPBE": 0.79, "ωB97M-V": 1.17}, {"member": "H(g) + Cl* → HCl(g)", "note": "No saddle was found.", "r²SCAN+rVV10": 0.21, "CCSD(T) on a cluster": 0.22, "HSE06-D3(BJ)": 0.2, "rev-vdW-DF2": 0.2, "RPBE": 0.0, "ωB97M-V": 0.22}, {"member": "H(g) + F* → HF(g)", "note": "Its radical was aimed by rule.", "r²SCAN+rVV10": 0.65, "CCSD(T) on a cluster": 1.08, "HSE06-D3(BJ)": 0.89, "rev-vdW-DF2": 0.5, "RPBE": 0.59, "ωB97M-V": 1.02}, {"member": "H(g) + NH₂* → NH* + H₂(g)", "r²SCAN+rVV10": 0.1, "CCSD(T) on a cluster": 0.33, "HSE06-D3(BJ)": 0.18, "rev-vdW-DF2": 0.07, "RPBE": 0.03, "ωB97M-V on a cluster": 0.31}, {"member": "H(g) + SiH₂Cl* → SiH₂* + HCl(g)", "r²SCAN+rVV10": 0.36, "CCSD(T) on a cluster": 0.64, "HSE06-D3(BJ)": 0.45, "rev-vdW-DF2": 0.24, "RPBE": 0.28, "ωB97M-V": 0.65}, {"member": "H(g) + SiH₃* → SiH₂* + H₂(g)", "note": "No saddle was found.", "r²SCAN+rVV10": 0.05, "CCSD(T) on a cluster": 0.08, "HSE06-D3(BJ)": 0.07, "rev-vdW-DF2": 0.06, "RPBE": 0.06, "ωB97M-V": 0.07}], "agreement": {"margin": 0.03, "all methods but CCSD(T) on a cluster and RPBE and ωB97M-V on a cluster": {"on_each_member's_sign": {"agree": 7, "disagree": 0}, "on_each_pair's_order": {"agree": 16, "disagree": 1, "too_close_to_tell": 4}}, "all methods": {"on_each_member's_sign": {"agree": 5, "disagree": 0, "too_close_to_tell": 2}, "on_each_pair's_order": {"agree": 14, "disagree": 3, "too_close_to_tell": 4}}, "HSE06-D3(BJ) against r²SCAN+rVV10": {"on_each_member's_sign": {"agree": 7, "disagree": 0}, "on_each_pair's_order": {"agree": 18, "disagree": 0, "too_close_to_tell": 3}, "mean_difference": 0.0971, "mean_absolute_difference_as_percent_of_the_mean_size": 30.8, "mean_absolute_difference_in_changes_between_members_as_percent_of_their_mean_size": 34.4}, "rev-vdW-DF2 against r²SCAN+rVV10": {"on_each_member's_sign": {"agree": 7, "disagree": 0}, "on_each_pair's_order": {"agree": 18, "disagree": 0, "too_close_to_tell": 3}, "mean_difference": -0.0571, "mean_absolute_difference_as_percent_of_the_mean_size": 18.5, "mean_absolute_difference_in_changes_between_members_as_percent_of_their_mean_size": 20.9}, "ωB97M-V against r²SCAN+rVV10": {"on_each_member's_sign": {"agree": 6, "disagree": 0}, "on_each_pair's_order": {"agree": 14, "disagree": 1}, "mean_difference": 0.208, "mean_absolute_difference_as_percent_of_the_mean_size": 57.6, "mean_absolute_difference_in_changes_between_members_as_percent_of_their_mean_size": 58.9}, "CCSD(T) on a cluster against r²SCAN+rVV10": {"on_each_member's_sign": {"agree": 7, "disagree": 0}, "on_each_pair's_order": {"agree": 17, "disagree": 2, "too_close_to_tell": 2}, "mean_difference": 0.213, "mean_absolute_difference_as_percent_of_the_mean_size": 65.6, "mean_absolute_difference_in_changes_between_members_as_percent_of_their_mean_size": 56.2}, "RPBE against r²SCAN+rVV10": {"on_each_member's_sign": {"agree": 5, "disagree": 0, "too_close_to_tell": 2}, "on_each_pair's_order": {"agree": 16, "disagree": 2, "too_close_to_tell": 3}, "mean_difference": -0.06, "mean_absolute_difference_as_percent_of_the_mean_size": 21.1, "mean_absolute_difference_in_changes_between_members_as_percent_of_their_mean_size": 26.1}}}, {"quantity": "the saddle's energy from the gas, in eV", "methods_and_checks": ["Plane-wave PAW DFT on slabs in the DFT code, with no zero-point terms. A learned potential proposed the structures, r²SCAN+rVV10 converged them, and any other method is a single point on those. This sort of step missed our check against measurements. Against 3 measured activation energies for an H atom to take hydrogen from silicon or diamond, with zero-point terms added and the lowest of our mechanisms for each, r²SCAN+rVV10 was off by 0.15 eV on average (131% of their mean size), and too low in each. Most of that error is diamond's, as silicon has almost no barrier. RPBE has no dispersion term, so can put a state that dispersion binds, as it does a large adsorbed molecule, far too high. The methods' agreement is therefore also counted without it. A value “on a cluster” is a hybrid's on the slab, corrected to the named method on a cluster that is cut from it, and so isn't independent of that hybrid's."], "members": [{"member": "H(g) + CH₃* → CH₂* + H₂(g)", "r²SCAN+rVV10": -0.05, "CCSD(T) on a cluster": 0.31, "HSE06-D3(BJ)": 0.13, "rev-vdW-DF2": -0.12, "RPBE": 0.1, "ωB97M-V": 0.29}, {"member": "H(g) + CH₃* → CH₄(g)", "note": "Its radical was aimed by rule.", "r²SCAN+rVV10": 0.74, "CCSD(T) on a cluster": 1.09, "HSE06-D3(BJ)": 0.99, "rev-vdW-DF2": 0.68, "RPBE": 0.79, "ωB97M-V": 1.17}, {"member": "H(g) + Cl* → HCl(g)", "note": "A path with no barrier was found."}, {"member": "H(g) + F* → HF(g)", "note": "Its radical was aimed by rule.", "r²SCAN+rVV10": 0.57, "CCSD(T) on a cluster": 1.08, "HSE06-D3(BJ)": 0.87, "rev-vdW-DF2": 0.42, "RPBE": 0.59, "ωB97M-V": 1.02}, {"member": "H(g) + NH₂* → NH* + H₂(g)", "r²SCAN+rVV10": -0.09, "CCSD(T) on a cluster": 0.33, "HSE06-D3(BJ)": 0.15, "rev-vdW-DF2": -0.21, "RPBE": 0.01, "ωB97M-V on a cluster": 0.31}, {"member": "H(g) + SiH₂Cl* → SiH₂* + HCl(g)", "r²SCAN+rVV10": 0.26, "CCSD(T) on a cluster": 0.64, "HSE06-D3(BJ)": 0.42, "rev-vdW-DF2": 0.13, "RPBE": 0.28, "ωB97M-V": 0.65}, {"member": "H(g) + SiH₃* → SiH₂* + H₂(g)", "note": "A path with no barrier was found."}], "agreement": {"margin": 0.03, "all methods but CCSD(T) on a cluster and RPBE and ωB97M-V on a cluster": {"on_each_member's_sign": {"agree": 3, "disagree": 2}, "on_each_pair's_order": {"agree": 9, "disagree": 0, "too_close_to_tell": 1}}, "all methods": {"on_each_member's_sign": {"agree": 3, "disagree": 2}, "on_each_pair's_order": {"agree": 8, "disagree": 0, "too_close_to_tell": 2}}, "HSE06-D3(BJ) against r²SCAN+rVV10": {"on_each_member's_sign": {"agree": 3, "disagree": 2}, "on_each_pair's_order": {"agree": 9, "disagree": 0, "too_close_to_tell": 1}, "mean_difference": 0.226, "mean_absolute_difference_as_percent_of_the_mean_size": 66.1, "mean_absolute_difference_in_changes_between_members_as_percent_of_their_mean_size": 15.4}, "rev-vdW-DF2 against r²SCAN+rVV10": {"on_each_member's_sign": {"agree": 5, "disagree": 0}, "on_each_pair's_order": {"agree": 10, "disagree": 0}, "mean_difference": -0.106, "mean_absolute_difference_as_percent_of_the_mean_size": 31.0, "mean_absolute_difference_in_changes_between_members_as_percent_of_their_mean_size": 10.5}, "ωB97M-V against r²SCAN+rVV10": {"on_each_member's_sign": {"agree": 3, "disagree": 1}, "on_each_pair's_order": {"agree": 6, "disagree": 0}, "mean_difference": 0.402, "mean_absolute_difference_as_percent_of_the_mean_size": 99.4, "mean_absolute_difference_in_changes_between_members_as_percent_of_their_mean_size": 13.8}, "CCSD(T) on a cluster against r²SCAN+rVV10": {"on_each_member's_sign": {"agree": 3, "disagree": 2}, "on_each_pair's_order": {"agree": 8, "disagree": 0, "too_close_to_tell": 2}, "mean_difference": 0.404, "mean_absolute_difference_as_percent_of_the_mean_size": 118.1, "mean_absolute_difference_in_changes_between_members_as_percent_of_their_mean_size": 16.7}, "RPBE against r²SCAN+rVV10": {"on_each_member's_sign": {"agree": 3, "disagree": 1, "too_close_to_tell": 1}, "on_each_pair's_order": {"agree": 10, "disagree": 0}, "mean_difference": 0.068, "mean_absolute_difference_as_percent_of_the_mean_size": 19.9, "mean_absolute_difference_in_changes_between_members_as_percent_of_their_mean_size": 14.9}}}, {"quantity": "the adsorption energy, in eV", "methods_and_checks": ["Plane-wave PAW DFT on slabs in the DFT code, with no zero-point terms. A learned potential proposed the structures, r²SCAN+rVV10 converged them, and any other method is a single point on those. This sort of step missed our check against measurements. Against 3 measured activation energies for an H atom to take hydrogen from silicon or diamond, with zero-point terms added and the lowest of our mechanisms for each, r²SCAN+rVV10 was off by 0.15 eV on average (131% of their mean size), and too low in each. Most of that error is diamond's, as silicon has almost no barrier. RPBE has no dispersion term, so can put a state that dispersion binds, as it does a large adsorbed molecule, far too high. The methods' agreement is therefore also counted without it. A value “on a cluster” is a hybrid's on the slab, corrected to the named method on a cluster that is cut from it, and so isn't independent of that hybrid's."], "members": [{"member": "H(g) + CH₃* → CH₂* + H₂(g)", "r²SCAN+rVV10": -0.18, "CCSD(T) on a cluster": 0.02, "HSE06-D3(BJ)": -0.04, "rev-vdW-DF2": -0.21, "RPBE": 0.04, "ωB97M-V": 0.06}, {"member": "H(g) + CH₃* → CH₄(g)", "note": "Its radical was aimed by rule.", "r²SCAN+rVV10": -0.03, "CCSD(T) on a cluster": -0.01, "HSE06-D3(BJ)": 0.0, "rev-vdW-DF2": -0.03, "RPBE": 0.05, "ωB97M-V": 0.04}, {"member": "H(g) + F* → HF(g)", "note": "Its radical was aimed by rule.", "r²SCAN+rVV10": -0.08, "CCSD(T) on a cluster": 0.01, "HSE06-D3(BJ)": -0.03, "rev-vdW-DF2": -0.08, "RPBE": 0.07, "ωB97M-V": 0.02}, {"member": "H(g) + NH₂* → NH* + H₂(g)", "r²SCAN+rVV10": -0.19, "CCSD(T) on a cluster": 0.01, "HSE06-D3(BJ)": -0.02, "rev-vdW-DF2": -0.26, "RPBE": -0.02, "ωB97M-V on a cluster": 0.06}, {"member": "H(g) + SiH₂Cl* → SiH₂* + HCl(g)", "r²SCAN+rVV10": -0.11, "CCSD(T) on a cluster": 0.0, "HSE06-D3(BJ)": -0.04, "rev-vdW-DF2": -0.12, "RPBE": 0.08, "ωB97M-V": 0.03}, {"member": "H(g) + SiH₃* → SiH₂* + H₂(g)", "r²SCAN+rVV10": -0.07, "CCSD(T) on a cluster": 0.02, "HSE06-D3(BJ)": 0.0, "rev-vdW-DF2": -0.06, "RPBE": 0.06, "ωB97M-V": 0.07}], "agreement": {"margin": 0.03, "all methods but CCSD(T) on a cluster and RPBE and ωB97M-V on a cluster": {"on_each_member's_sign": {"agree": 0, "disagree": 2, "too_close_to_tell": 4}, "on_each_pair's_order": {"agree": 1, "disagree": 1, "too_close_to_tell": 13}}, "all methods": {"on_each_member's_sign": {"agree": 0, "disagree": 5, "too_close_to_tell": 1}, "on_each_pair's_order": {"agree": 0, "disagree": 1, "too_close_to_tell": 14}}, "HSE06-D3(BJ) against r²SCAN+rVV10": {"on_each_member's_sign": {"agree": 2, "disagree": 0, "too_close_to_tell": 4}, "on_each_pair's_order": {"agree": 4, "disagree": 0, "too_close_to_tell": 11}, "mean_difference": 0.0883, "mean_absolute_difference_as_percent_of_the_mean_size": 80.3, "mean_absolute_difference_in_changes_between_members_as_percent_of_their_mean_size": 83.6}, "rev-vdW-DF2 against r²SCAN+rVV10": {"on_each_member's_sign": {"agree": 5, "disagree": 0, "too_close_to_tell": 1}, "on_each_pair's_order": {"agree": 11, "disagree": 0, "too_close_to_tell": 4}, "mean_difference": -0.0167, "mean_absolute_difference_as_percent_of_the_mean_size": 18.2, "mean_absolute_difference_in_changes_between_members_as_percent_of_their_mean_size": 43.1}, "ωB97M-V against r²SCAN+rVV10": {"on_each_member's_sign": {"agree": 0, "disagree": 2, "too_close_to_tell": 3}, "on_each_pair's_order": {"agree": 1, "disagree": 1, "too_close_to_tell": 8}, "mean_difference": 0.138, "mean_absolute_difference_as_percent_of_the_mean_size": 146.8, "mean_absolute_difference_in_changes_between_members_as_percent_of_their_mean_size": 111.8}, "CCSD(T) on a cluster against r²SCAN+rVV10": {"on_each_member's_sign": {"agree": 0, "disagree": 0, "too_close_to_tell": 6}, "on_each_pair's_order": {"agree": 0, "disagree": 0, "too_close_to_tell": 15}, "mean_difference": 0.118, "mean_absolute_difference_as_percent_of_the_mean_size": 107.6, "mean_absolute_difference_in_changes_between_members_as_percent_of_their_mean_size": 107.8}, "RPBE against r²SCAN+rVV10": {"on_each_member's_sign": {"agree": 0, "disagree": 4, "too_close_to_tell": 2}, "on_each_pair's_order": {"agree": 5, "disagree": 0, "too_close_to_tell": 10}, "mean_difference": 0.157, "mean_absolute_difference_as_percent_of_the_mean_size": 142.4, "mean_absolute_difference_in_changes_between_members_as_percent_of_their_mean_size": 77.6}}}, {"quantity": "the reaction energy, in eV", "methods_and_checks": ["Plane-wave PAW DFT on slabs in the DFT code, with no zero-point terms. A learned potential proposed the structures, r²SCAN+rVV10 converged them, and any other method is a single point on those. This sort of step missed our check against measurements. Against 3 measured activation energies for an H atom to take hydrogen from silicon or diamond, with zero-point terms added and the lowest of our mechanisms for each, r²SCAN+rVV10 was off by 0.15 eV on average (131% of their mean size), and too low in each. Most of that error is diamond's, as silicon has almost no barrier. RPBE has no dispersion term, so can put a state that dispersion binds, as it does a large adsorbed molecule, far too high. The methods' agreement is therefore also counted without it. A value “on a cluster” is a hybrid's on the slab, corrected to the named method on a cluster that is cut from it, and so isn't independent of that hybrid's."], "members": [{"member": "H(g) + CH₃* → CH₂* + H₂(g)", "r²SCAN+rVV10": -0.61, "CCSD(T) on a cluster": -0.42, "HSE06-D3(BJ)": -0.4, "rev-vdW-DF2": -0.63, "RPBE": -0.63, "ωB97M-V": -0.38}, {"member": "H(g) + CH₃* → CH₄(g)", "note": "Its radical was aimed by rule.", "r²SCAN+rVV10": -1.98, "CCSD(T) on a cluster": -1.66, "HSE06-D3(BJ)": -1.78, "rev-vdW-DF2": -1.92, "RPBE": -2.48, "ωB97M-V": -1.68}, {"member": "H(g) + Cl* → HCl(g)", "r²SCAN+rVV10": -1.49, "CCSD(T) on a cluster": -1.32, "HSE06-D3(BJ)": -1.36, "rev-vdW-DF2": -1.43, "RPBE": -1.91, "ωB97M-V": -1.31}, {"member": "H(g) + F* → HF(g)", "note": "Its radical was aimed by rule.", "r²SCAN+rVV10": -1.2, "CCSD(T) on a cluster": -1.11, "HSE06-D3(BJ)": -1.19, "rev-vdW-DF2": -1.24, "RPBE": -1.55, "ωB97M-V": -1.02}, {"member": "H(g) + NH₂* → NH* + H₂(g)", "r²SCAN+rVV10": -0.55, "CCSD(T) on a cluster": -0.36, "HSE06-D3(BJ)": -0.31, "rev-vdW-DF2": -0.61, "RPBE": -0.63, "ωB97M-V on a cluster": -0.33}, {"member": "H(g) + SiH₂Cl* → SiH₂* + HCl(g)", "r²SCAN+rVV10": -0.06, "CCSD(T) on a cluster": 0.07, "HSE06-D3(BJ)": 0.0, "rev-vdW-DF2": -0.18, "RPBE": -0.38, "ωB97M-V": 0.15}, {"member": "H(g) + SiH₃* → SiH₂* + H₂(g)", "r²SCAN+rVV10": -0.91, "CCSD(T) on a cluster": -0.72, "HSE06-D3(BJ)": -0.77, "rev-vdW-DF2": -1.01, "RPBE": -0.98, "ωB97M-V": -0.65}], "agreement": {"margin": 0.03, "all methods but CCSD(T) on a cluster and RPBE and ωB97M-V on a cluster": {"on_each_member's_sign": {"agree": 6, "disagree": 1}, "on_each_pair's_order": {"agree": 20, "disagree": 0, "too_close_to_tell": 1}}, "all methods": {"on_each_member's_sign": {"agree": 6, "disagree": 1}, "on_each_pair's_order": {"agree": 20, "disagree": 0, "too_close_to_tell": 1}}, "HSE06-D3(BJ) against r²SCAN+rVV10": {"on_each_member's_sign": {"agree": 6, "disagree": 0, "too_close_to_tell": 1}, "on_each_pair's_order": {"agree": 21, "disagree": 0}, "mean_difference": 0.141, "mean_absolute_difference_as_percent_of_the_mean_size": 14.6, "mean_absolute_difference_in_changes_between_members_as_percent_of_their_mean_size": 12.9}, "rev-vdW-DF2 against r²SCAN+rVV10": {"on_each_member's_sign": {"agree": 7, "disagree": 0}, "on_each_pair's_order": {"agree": 20, "disagree": 0, "too_close_to_tell": 1}, "mean_difference": -0.0314, "mean_absolute_difference_as_percent_of_the_mean_size": 6.8, "mean_absolute_difference_in_changes_between_members_as_percent_of_their_mean_size": 10.9}, "ωB97M-V against r²SCAN+rVV10": {"on_each_member's_sign": {"agree": 5, "disagree": 1}, "on_each_pair's_order": {"agree": 15, "disagree": 0}, "mean_difference": 0.227, "mean_absolute_difference_as_percent_of_the_mean_size": 21.8, "mean_absolute_difference_in_changes_between_members_as_percent_of_their_mean_size": 6.9}, "CCSD(T) on a cluster against r²SCAN+rVV10": {"on_each_member's_sign": {"agree": 6, "disagree": 1}, "on_each_pair's_order": {"agree": 21, "disagree": 0}, "mean_difference": 0.183, "mean_absolute_difference_as_percent_of_the_mean_size": 18.8, "mean_absolute_difference_in_changes_between_members_as_percent_of_their_mean_size": 10.1}, "RPBE against r²SCAN+rVV10": {"on_each_member's_sign": {"agree": 7, "disagree": 0}, "on_each_pair's_order": {"agree": 20, "disagree": 0, "too_close_to_tell": 1}, "mean_difference": -0.251, "mean_absolute_difference_as_percent_of_the_mean_size": 25.9, "mean_absolute_difference_in_changes_between_members_as_percent_of_their_mean_size": 29.3}}}]}